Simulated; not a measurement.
{"formula": "InPSe3S", "space_group": "P1", "property": "electronic permittivity and Born charges", "method": {"name": "HSE06 perturbation theory, with the ions held, on the structure from r²SCAN+rVV10", "program": "dft", "known_error": "In our tests of HSE06 on 19 crystals without moments, the electronic permittivity was typically 2% from the measured one, and at worst 35% too low."}, "notes": ["The indices and the reflectance, at normal incidence, hold well below the gap and above the vibrations, and the polarisability is by Clausius and Mossotti's relation. A single permittivity is a mean over directions, and the single index and the reflectance follow from the mean electronic permittivity. The principal indices are listed lowest first, and the birefringence is their spread.", "Tensors have x along a and y in the plane of a and b, and a Born tensor is that of the atom at its site's listed position, with a row for each direction of the field. An element's sites are numbered in the structure's order.", "The structure's stability wasn't tested in HSE06.", "The remaining notes are on the crystal's structure and ground state.", "The gap in r²SCAN+rVV10 is typically 20 to 30% too narrow, by our tests."], "structure": {"cell": {"a": 5.828, "b": 5.89, "c": 6.224, "alpha": 118.25, "beta": 117.39, "gamma": 89.58}, "sites": [["In", "1a", 0, 0, 0], ["P", "1a", 0.7572, 0.2538, 0.4947], ["Se", "1a", 0.1302, 0.1786, 0.7487], ["Se", "1a", 0.4392, 0.8795, 0.2517], ["Se", "1a", 0.622, 0.5721, 0.7438], ["S", "1a", 0.8335, 0.3656, 0.2634]], "relaxed_in": "r²SCAN+rVV10", "starting_structure": "a calculated one from the Open Quantum Materials Database"}, "values": {"electronic_permittivity": 5.99, "refractive_index": 2.45, "principal_refractive_indices": [2.399, 2.442, 2.501], "birefringence": 0.102, "reflectance_below_the_gap": 0.176, "electronic_polarisability_Å3_per_formula_unit": 24.0, "electronic_permittivity_tensor": [[5.97, 0.02, 0.03], [0.02, 5.86, 0.2], [0.03, 0.2, 6.15]], "born_charges_e": [{"site": "In", "mean": 3.0, "tensor": [[2.98, -0.73, 0.01], [0.82, 2.95, -0.06], [0.03, -0.01, 3.07]]}, {"site": "P", "mean": 2.52, "tensor": [[2.37, 1.06, 0.01], [-1.0, 2.43, -0.03], [0.11, -0.1, 2.75]]}, {"site": "Se1", "mean": -1.34, "tensor": [[-0.94, -0.03, -0.14], [0.09, -1.64, 0.47], [-0.08, 0.53, -1.43]]}, {"site": "Se2", "mean": -1.28, "tensor": [[-1.64, -0.02, -0.35], [0.09, -0.82, -0.02], [-0.54, 0.05, -1.38]]}, {"site": "Se3", "mean": -1.19, "tensor": [[-0.79, -0.05, -0.23], [0, -1.62, -0.47], [-0.32, -0.59, -1.18]]}, {"site": "S", "mean": -1.7, "tensor": [[-1.97, -0.23, 0.7], [0, -1.3, 0.11], [0.8, 0.12, -1.83]]}]}, "ground_state": {"method": "r²SCAN+rVV10", "program": "dft", "energy_above_hull_meV_per_atom": 23, "magnetic_order": "none"}, "run_times": {"this_property": ["HSE06 single point (6 atoms, 3×3×3 k-mesh): 7 s on 16 vCPUs (AMD EPYC).", "HSE06 DFPT permittivity and Born charges with their ground state (6 atoms, 3×3×3 k-mesh, further k-points of its own for the field's response): 2.2 min on 16 vCPUs (Intel Xeon).", "Together these used 38 vCPU-minutes."]}}